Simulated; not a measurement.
{"series": "The Si vacancy on RuSi (CsCl type)", "what_changes": "the face", "about": "These values are gathered from the members' own records, and the series may have further members that aren't given here. A pair of members is compared in the methods that have both. The methods disagree on it if two put it in opposite orders, each by more than any stated margin, and it's otherwise too close to tell if one is within that margin. Signs are counted likewise. A percentage is null where the mean size is within the margin. Agreement between methods doesn't show that they're right.", "quantities": [{"quantity": "its migration barrier in the easiest direction, in eV", "methods_and_checks": ["Plane-wave DFT, on the structures of each member's meta-GGA, which began from a learned potential's search. PBEsol and RPBE are single points. A migration barrier is the highest saddle of the lowest route found on which the defect advances without end, over the lowest form that has the same atoms, which needn't lie on that route. The faces are bare and relaxed, and are ideal cuts unless a note says otherwise. A plane's energy here is the mean of an ideal cut's two sides, so a single face of another plane can be lower. This method missed its lab check. The main method differed from 11 measured barriers of a metal's own adatom, on faces of Al, Cu, Ir, Rh and W, by 22% on average (9 too high), and gave no value for 1 more. Our limit for passing is 20%. Vacancies, formation energies and compounds' faces are unchecked."], "members": [{"member": "(110)", "note": "Its cell has 80 sites.", "r²SCAN": 0.66, "PBEsol": 0.78, "RPBE": 0.67}, {"member": "(111)", "note": "Its cell has 99 sites. In r²SCAN the Si adatom on (111) forms for under 0.15 eV, so in equilibrium this face wouldn't stay as it was cut.", "r²SCAN": 0.53, "PBEsol": 0.69, "RPBE": 0.58}, {"member": "(210)", "note": "Its cell has 84 sites. In r²SCAN the Ru vacancy on (210) forms for under 0.15 eV, so in equilibrium this face wouldn't stay as it was cut. In r²SCAN the Si adatom on (210) forms for under 0.15 eV, so in equilibrium this face wouldn't stay as it was cut.", "r²SCAN": 1.02, "PBEsol": 1.08, "RPBE": 0.94}, {"member": "(211)", "note": "Its cell has 96 sites. In r²SCAN the Ru vacancy on (211) forms for under 0.15 eV, so in equilibrium this face wouldn't stay as it was cut. In r²SCAN the Si adatom on (211) forms for under 0.15 eV, so in equilibrium this face wouldn't stay as it was cut.", "r²SCAN": 1.18, "PBEsol": 1.35, "RPBE": 1.17}], "agreement": {"margin": 0.05, "all methods": {"on_each_member's_sign": {"agree": 4, "disagree": 0}, "on_each_pair's_order": {"agree": 6, "disagree": 0}}, "PBEsol against r²SCAN": {"on_each_member's_sign": {"agree": 4, "disagree": 0}, "on_each_pair's_order": {"agree": 6, "disagree": 0}, "mean_difference": 0.128, "mean_absolute_difference_as_percent_of_the_mean_size": 15.0, "mean_absolute_difference_in_changes_between_members_as_percent_of_their_mean_size": 16.0}, "RPBE against r²SCAN": {"on_each_member's_sign": {"agree": 4, "disagree": 0}, "on_each_pair's_order": {"agree": 6, "disagree": 0}, "mean_difference": -0.0075, "mean_absolute_difference_as_percent_of_the_mean_size": 4.4, "mean_absolute_difference_in_changes_between_members_as_percent_of_their_mean_size": 17.7}}}, {"quantity": "its activation energy in the easiest direction, with its effective formation from the bulk at the exact composition, in eV", "methods_and_checks": ["Plane-wave DFT, on the structures of each member's meta-GGA, which began from a learned potential's search. PBEsol and RPBE are single points. A migration barrier is the highest saddle of the lowest route found on which the defect advances without end, over the lowest form that has the same atoms, which needn't lie on that route. The faces are bare and relaxed, and are ideal cuts unless a note says otherwise. A plane's energy here is the mean of an ideal cut's two sides, so a single face of another plane can be lower. This method missed its lab check. The main method differed from 11 measured barriers of a metal's own adatom, on faces of Al, Cu, Ir, Rh and W, by 22% on average (9 too high), and gave no value for 1 more. Our limit for passing is 20%. Vacancies, formation energies and compounds' faces are unchecked."], "members": [{"member": "(110)", "note": "Its cell has 80 sites.", "r²SCAN": 3.12, "PBEsol": 3.29, "RPBE": 2.83}, {"member": "(111)", "note": "Its cell has 99 sites. In r²SCAN the Si adatom on (111) forms for under 0.15 eV, so in equilibrium this face wouldn't stay as it was cut.", "r²SCAN": 2.27, "PBEsol": 2.33, "RPBE": 2.0}, {"member": "(210)", "note": "Its cell has 84 sites. In r²SCAN the Ru vacancy on (210) forms for under 0.15 eV, so in equilibrium this face wouldn't stay as it was cut. In r²SCAN the Si adatom on (210) forms for under 0.15 eV, so in equilibrium this face wouldn't stay as it was cut.", "r²SCAN": 1.38, "PBEsol": 1.42, "RPBE": 1.24}, {"member": "(211)", "note": "Its cell has 96 sites. In r²SCAN the Ru vacancy on (211) forms for under 0.15 eV, so in equilibrium this face wouldn't stay as it was cut. In r²SCAN the Si adatom on (211) forms for under 0.15 eV, so in equilibrium this face wouldn't stay as it was cut.", "r²SCAN": 3.23, "PBEsol": 3.34, "RPBE": 2.95}], "agreement": {"margin": 0.05, "all methods": {"on_each_member's_sign": {"agree": 4, "disagree": 0}, "on_each_pair's_order": {"agree": 5, "disagree": 0, "too_close_to_tell": 1}}, "PBEsol against r²SCAN": {"on_each_member's_sign": {"agree": 4, "disagree": 0}, "on_each_pair's_order": {"agree": 5, "disagree": 0, "too_close_to_tell": 1}, "mean_difference": 0.095, "mean_absolute_difference_as_percent_of_the_mean_size": 3.8, "mean_absolute_difference_in_changes_between_members_as_percent_of_their_mean_size": 6.9}, "RPBE against r²SCAN": {"on_each_member's_sign": {"agree": 4, "disagree": 0}, "on_each_pair's_order": {"agree": 6, "disagree": 0}, "mean_difference": -0.245, "mean_absolute_difference_as_percent_of_the_mean_size": 9.8, "mean_absolute_difference_in_changes_between_members_as_percent_of_their_mean_size": 7.2}}}]}